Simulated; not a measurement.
{"formula": "KMo3Se3", "space_group": "P6_3/m", "property": "lattice thermal conductivity", "of": {"temperature_K": 600}, "method": {"name": "the phonons' Boltzmann equation with three-phonon, four-phonon and isotope scattering but none by electrons, and wave-like tunnelling between branches, on forces from r²SCAN", "program": "The DFT code, phono3py 4.13 and FourPhonon 1.3, with our own scripts for the force constants", "known_error": "In our test of r²SCAN near 300 K on 44 crystals that are bonded in three dimensions, it lay typically 13% above single crystals' measured values and 50% above polycrystals', and one in ten was off by a factor of 2. None of those was a metal or a magnet, or held hydrogen."}, "notes": ["The crystal is taken as perfectly ordered, and any mixing of its elements on one kind of site, as in a solid solution, would usually lower the conductivity, and greatly if their masses differ widely.", "The conductivity is a mean over directions, for the perfect lattice as it is at 0 K, whether or not that survives to this temperature.", "The strongest bonds set the cubic forces' share, which says little of a loosely held atom.", "The carriers' medians are weighted by the heat that each mode carries, and that of the free path needn't be the product of the other two. These medians follow whichever modes still carry the heat, so more scattering can raise them.", "The carriers' speed along a direction is only its part that way, and the figures that name no direction are of the mean.", "Branches are counted from the lowest at each wavevector.", "The phonons' mesh has 637 wavevectors, and a listed mode's share of the heat is that of all its equivalent wavevectors together. The modes nearest Γ also stand for the longer waves that the mesh misses, so their shares, and those of the lowest frequencies, depend on the mesh. The four-phonon rates are sampled at random, so the lifetime and share of a mode that is scattered mostly that way can be far off.", "Tunnelling between branches is in the conductivity, and is left out of the shares of the heat and of the medians. Tunnelling isn't calculated again for any figure in grains, with one isotope or without four-phonon scattering.", "The grains' walls are taken to scatter every phonon.", "As calculated, the crystal has no gap, or one of under 0.1 eV. Heat that electrons carry, which is most of a good metal's, is left out, and so is their scattering of phonons.", "The heat capacity and the diffusivity too are the vibrations' alone.", "Wavevectors q are in the reciprocal axes of the conventional cell."], "caution": "Some of these results are doubtful; see the notes after them.", "values": {"conductivity_W_per_m_K": 1.5, "conductivity_by_axis_W_per_m_K": {"a": 0.25, "b": 0.25, "c": 4.1}, "isotopically_pure_conductivity_W_per_m_K": 1.6, "conductivity_in_100_nm_grains_W_per_m_K": 1.4, "lattice_thermal_diffusivity_mm2_per_s": 0.89, "isochoric_heat_capacity_MJ_per_m3_K": 1.74, "heat_carriers": {"median_free_path_nm": 7.7, "median_speed_km_per_s": 2.3, "median_lifetime_ps": 2.7, "percent_of_heat_capacity_that_carries_half_the_heat": 3.0}, "heat_carriers_along_the_best_direction": {"median_speed_km_per_s": 2.4, "median_lifetime_ps": 2.3, "percent_of_heat_capacity_that_carries_half_the_heat": 2.6}, "heat_carriers_along_the_worst_direction": {"median_speed_km_per_s": 1.2, "median_lifetime_ps": 10, "percent_of_heat_capacity_that_carries_half_the_heat": 0.11}, "frequency_below_which_heat_is_carried_cm-1": {"50%": 57, "90%": 225}, "percent_of_heat_by_frequency_cm-1": {"0 to 25": 11, "25 to 50": 36, "50 to 75": 17, "75 to 100": 3, "100 to 125": 5, "125 to 150": 3, "150 to 175": 1, "175 to 200": 3, "200 to 225": 10, "225 to 250": 5, "over 250": 5}, "percent_of_heat_by_branch": {"1": 18, "2": 15, "3": 19, "4": 15, "5": 1, "6": 1, "7 to 42": 33}, "modes_that_carry_the_most_heat": [{"branch": 3, "at": "q = (1/7, 0, 1/13)", "equivalent_wavevectors": 12, "frequency_cm-1": 36, "speed_km_per_s": 5.4, "lifetime_ps": 8.7, "percent_of_heat": 6.7}, {"branch": 3, "at": "q = (0, 0, 1/13)", "equivalent_wavevectors": 2, "frequency_cm-1": 34, "speed_km_per_s": 5.7, "lifetime_ps": 10, "percent_of_heat": 1.8}, {"branch": 3, "at": "q = (1/7, 1/7, 1/13)", "equivalent_wavevectors": 12, "frequency_cm-1": 38, "speed_km_per_s": 4.2, "lifetime_ps": 4.6, "percent_of_heat": 1.8}, {"branch": 4, "at": "q = (3/7, 0, 1/13)", "equivalent_wavevectors": 12, "frequency_cm-1": 42, "speed_km_per_s": 4.8, "lifetime_ps": 3.9, "percent_of_heat": 1.8}, {"branch": 4, "at": "q = (1/7, 2/7, 1/13)", "equivalent_wavevectors": 12, "frequency_cm-1": 42, "speed_km_per_s": 4.7, "lifetime_ps": 4.0, "percent_of_heat": 1.8}, {"branch": 4, "at": "q = (3/7, 1/7, 1/13)", "equivalent_wavevectors": 12, "frequency_cm-1": 43, "speed_km_per_s": 4.8, "lifetime_ps": 3.6, "percent_of_heat": 1.6}, {"branch": 4, "at": "q = (2/7, 1/7, 1/13)", "equivalent_wavevectors": 12, "frequency_cm-1": 42, "speed_km_per_s": 4.7, "lifetime_ps": 3.8, "percent_of_heat": 1.6}, {"branch": 3, "at": "q = (1/7, 0, 0)", "equivalent_wavevectors": 6, "frequency_cm-1": 15, "speed_km_per_s": 2.4, "lifetime_ps": 20, "percent_of_heat": 1.6}], "heat_capacity_weighted_anharmonic_linewidth_percent_of_frequency": 3.3, "that_linewidth_without_four_phonon_scattering_percent": 2.1, "cubic_forces_at_classical_thermal_displacements_percent_of_harmonic": 19, "four_phonon_percent_of_heat_carrying_phonons_scattering": 17, "tunnelling_percent_of_conductivity": 7}, "structure": {"cell": {"a": 9.191, "c": 4.49}, "sites": [["K", "2c", "1/3", "2/3", 0.25], ["Mo", "6h", 0.0315, 0.1788, 0.25], ["Se", "6h", 0.3581, 0.2943, 0.25]], "relaxed_in": "r²SCAN", "starting_structure": "a calculated one from the Materials Project"}, "ground_state": {"method": "r²SCAN", "program": "dft", "energy_above_hull_meV_per_atom": 0, "magnetic_order": "none"}, "notes_on_the_results": {"notes": ["The force constants were fitted to the forces in 86 randomly displaced supercells, without the long-range forces of Born charges, which couldn't be calculated.", "The conductivity would be 29% higher without four-phonon scattering, and 5% lower in the relaxation-time approximation.", "Our own correction for the longest sound waves, which phono3py's mesh samples poorly, gives 6% of the conductivity.", "The fitted force constants give no imaginary phonon.", "Its harmonic spectrum, by frozen waves, isn't settled, since in the runs for the forces the crystal didn't keep the energy or the gap with which it relaxed. So its stability isn't known, and the same may have spoilt the numbers here.", "The remaining notes are on the crystal's structure and ground state.", "The ground state's bands, in r²SCAN, touch or overlap only slightly, and that functional can close a real gap."]}, "run_times": {"this_property": ["Drawing of randomly displaced supercells: 1 s on 4 vCPUs (AMD EPYC).", "r²SCAN single point, 90 runs: from 27 s (42 atoms, 2×2×2 k-mesh) to 5.3 min (70 atoms, 18 k-points) on 16 vCPUs, summing to 4.0 h.", "phono3py and FourPhonon, phonon Boltzmann transport with three-phonon scattering and randomly sampled four-phonon processes, after a fit of force constants to given forces (14 atoms, 637 three-phonon q-points): 4.2 min on 16 vCPUs (AMD EPYC).", "Together these used 64 vCPU-hours."]}}